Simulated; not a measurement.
{"formula": "TlAlGeS3", "space_group": "P2_1/m", "property": "self-trapping of a carrier as a small polaron", "of": {"carrier": "electron"}, "method": {"name": "r²SCAN supercell at one k-point, searched from several distortions in PBEsol, with the carrier's self-interaction avoided by taking its energy from an orbital of the distorted, neutral cell and its forces from a run with a twentieth of it", "program": "VASP 6.6.1, with our DFT code for the permittivities", "known_error": "In 34 cases in oxides and halides, of which only three were free holes, it agreed with measurement on whether a carrier traps itself."}, "notes": ["A starting distortion around a single atom was calculated for Tl, and for no other element.", "Only a few of the crystal's bonds and sites were distorted, so a trap elsewhere isn't ruled out.", "The values leave out spin–orbit coupling.", "The remaining notes are on the crystal's structure and ground state.", "With spin–orbit coupling a gap in r²SCAN is usually too narrow, so it needn't be nearer the real one than the gap without."], "caution": "The crystal's structure or ground state is in some doubt; see the notes after the results.", "structure": {"cell": {"a": 8.073, "b": 3.593, "c": 10.081, "beta": 110.19}, "sites": [["Tl", "2e", 0.2228, 0.25, 0.2556], ["Al", "2e", 0.6257, 0.25, 0.1481], ["Ge", "2e", 0.1456, 0.25, 0.5592], ["S", "2e", 0.152, 0.25, 0.7917], ["S", "2e", 0.5937, 0.25, 0.9055], ["S", "2e", 0.6422, 0.25, 0.3962]], "relaxed_in": "r²SCAN", "starting_structure": "a calculated one from the Open Quantum Materials Database"}, "values": {"trapping_energy_eV": 0.0}, "ground_state": {"method": "r²SCAN", "program": "our DFT code", "energy_above_hull_meV_per_atom": 59, "magnetic_order": "none"}, "notes_on_the_results": {"notes": ["The supercell has 48 atoms, and its images lie 10.5 Å apart. In that cell, at one mean-value k-point, away from Γ, VASP relaxed two starting distortions with PBEsol, in which none bound the electron, and then the likeliest of them with r²SCAN. In r²SCAN, at that k-point, the undistorted cell's lowest empty orbital is 59% on Tl, 22% on S, 10% on Al and 8% on Ge, counting only what lies within spheres about the atoms, which would miss much of it if it is s-like.", "No self-trapped electron was found. From the likeliest starting structure it spread too far to count as localised in both functionals, even when the forces that it exerts on the atoms were artificially increased. So the trapping energy is given as 0. A large polaron, wider than the cell, isn't ruled out.", "The remaining notes are on the crystal's structure and ground state.", "Without spin–orbit coupling, a narrow gap in r²SCAN of a compound of Sb, Te, Hg or Tl can be too wide as well as too narrow."]}, "run_times": {"this_property": ["Our DFT code, r²SCAN single point, 2 runs (12 atoms): 10 s (40 k-points) and 19 s (144 k-points) on 4 vCPUs (Intel Xeon).", "Our DFT code, r²SCAN DFPT Γ-point phonons, permittivity and Born charges with their ground state (12 atoms, 72 k-points, further k-points of its own for the field's response): 58 s on 16 vCPUs (AMD EPYC).", "Our DFT code, r²SCAN DFPT Γ-point phonons with their ground state (12 atoms, 336 k-points): 74 s on 16 vCPUs (Intel Xeon)."]}}